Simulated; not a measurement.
{"formula": "Fe2CoZn", "space_group": "P4/mmm", "property": "optical response and colour of a metal", "method": {"name": "r²SCAN", "program": "dft", "known_error": "In our tests on 21 metals, its reflectance near 633 nm missed the measured one by 4 percentage points in the median, but by 19 to 28 in copper, TiN and AuAl₂, and in an earlier test by 38 in VN."}, "notes": ["The spectrum is that of independent particles, without local fields or spin–orbit coupling. The free electrons' damping isn't calculated, but taken as 0.1 eV. The transitions between bands are smeared by 0.1 eV, and their lifetimes, which would smooth peaks and dips, are left out.", "A reflectance is a flat surface's at normal incidence, and the colour is that of its mirror reflection in daylight. They and ε are means over polarisations. The film is free-standing and has that mean ε, and the sunlight is AM1.5G. The sphere is far smaller than the wavelength, and a value for a range is a mean over photon energy.", "These are the figures of the magnetic order that is given, and can change much with that order. The plasma energy and colour can be far off if the moments are false.", "The lowest plasmon is taken as the first energy at which ε₁ rises through zero with an ε₂ under 2, or under 5 if that zero is sharp. The strongest peak of energy loss can lie far higher. Over 8 eV ε₁ often grazes zero, so the plasmon can be many eV wide, and another zero could have counted. Its energy hasn't been tested against measurement.", "The remaining notes are on the crystal's structure and ground state.", "r²SCAN puts the magnetic metals Cr, Fe and Co too low in energy beside many of their compounds, so one that has been made can seem unstable, most of all where that element is among its competing phases.", "r²SCAN can give a metal moments that are too large, or that the real one lacks, and can choose the wrong order."], "values": {"unscreened_plasma_energy_of_free_electrons_eV": 5.07, "least_unscreened_plasma_energy_over_polarisations_eV": 4.8, "polarisation_of_plasmon_and_onset": "none, as they are those of the mean ε", "lowest_plasmon_eV": 15.53, "interband_onset_eV": null, "reflectance_percent": {"450 nm": 57, "550 nm": 62, "633 nm": 66, "650 nm": 67}, "permittivity_at_633_nm": {"ε1": -11, "ε2": 22}, "interband_ε2": {"0.5 eV": 43, "0.75 eV": 56, "1 eV": 56, "1.25 eV": 45, "1.5 eV": 33, "2 eV": 21, "3 eV": 13, "5 eV": 5.1}, "plasmonic_quality_−ε1/ε2_at_633_nm": 0.51, "colour_CIELAB": {"L*": 83, "a*": 1, "b*": 5, "C*": 5}, "sunlight_absorbed_by_an_opaque_piece_percent": 34, "daylight_through_a_10_nm_film_percent": 22, "width_of_hyperbolic_range_eV": 0.0, "absorption_of_a_small_sphere_in_water_um2_per_um3": {"400 to 700 nm": 16, "700 to 1350 nm": 3.5}, "mean_interband_ε2_from_800_to_2500_nm": 48}, "structure": {"cell": {"a": 3.656, "c": 3.544}, "sites": [["Fe", "2e", 0, 0.5, 0.5], ["Co", "1a", 0, 0, 0], ["Zn", "1c", 0.5, 0.5, 0]], "relaxed_in": "r²SCAN", "starting_structure": "a calculated one from the Alexandria database"}, "ground_state": {"method": "r²SCAN", "program": "dft", "energy_above_hull_meV_per_atom": 88, "magnetic_order": "ferromagnetic"}, "notes_on_the_results": {"notes": ["The free electrons' plasma energy is 5.07 eV (5.2 across c and 4.8 along c). With the transitions between bands, the lowest plasmon lies at 15.53 eV, where the mean ε₁ rises through zero and ε₂, with the free electrons' part, is 1.4.", "Up to 8 eV, the mean ε₂ of the transitions between bands has a local peak of 61 at 0.9 eV. It is already over 1 at 0.3 eV, the lowest energy that is looked at, so no onset is given. A clear window, in which it stays under 1 just above the plasmon, is looked for only where the plasmon lies under 5 eV.", "At 633 nm, depending on the polarisation, it reflects 67% across c and 65% along c, a contrast of 2 points.", "The absorption of a small sphere of it in water has no strong, clear peak between 0.5 and 5 eV, but rises to 83 μm² per μm³ by 5 eV. The sphere's plasmon needs ε₁ near −3.5 and a small ε₂.", "From 0.61 eV to 0.94 eV, ε₁ is negative for one polarisation and positive for another. But to count as hyperbolic it has to be larger in size than ε₂ in both, and no such range is 0.05 eV wide. Within that stretch it comes nearest at 0.70 eV, where ε is −11 + 59i across c and 11 + 61i along c."]}, "run_times": {"this_property": ["r²SCAN single point with independent-particle optics (4 atoms, 4,212 k-points, 1,053-point k-mesh for the optics, 68 bands, k·p interpolation between the k-points, spin-polarised): 1.8 min on 4 vCPUs (Intel Xeon)."]}}